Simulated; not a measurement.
{"formula": "YMgCuIn", "space_group": "F-43m", "property": "orbital make-up of the electronic states", "method": {"name": "r²SCAN, with Löwdin's projections of the states", "program": "our DFT code", "known_error": "In our tests on 61 crystals, our DFT code and VASP agreed within 0.05 eV on a centre and 1 point on a share nine times in ten, but another choice of orbitals often changes a share by 10 to 60% of itself, and typically moves a centre by 0.1 eV, or by 0.3 for an early metal's d and 0.7 for a metal's p."}, "notes": ["Our DFT code projects the states on free atoms' orbitals, made orthogonal by Löwdin's method, and our own script averages over energy, so counts and shares are approximate.", "A shell's centre is the mean energy of the middle 80% of its filled states, over all its element's atoms, and its marks are the means around their 10% and 90% points. Its count includes its share of the bonds, so a formally empty shell has one too.", "Energies are from the Fermi level, and states are counted down to −12 eV, or −17 for Y 4d, In 5s and In 5p. A shell may have gaps between its marks, so its centre is a mean and needn't be a level. Weight in a distant band can pull a mark far out, and the centre too.", "Densities of states are of both spins, and are converged to about 5%, except beside narrow peaks and in dips. Those at the Fermi level are averaged over about 0.1 eV, so beside a steep edge they take in its tail.", "The rest of the states lies in shells that aren't named, such as most elements' outer s, or in no orbital, as between the atoms. Most metals' empty p shells aren't projected on, so their neighbours' counts and shares take in part of that weight.", "The d shell of Y is wide enough to take in part of the neighbours' states, so its weight in the filled states and at the Fermi level can be too high.", "These states are calculated without spin–orbit coupling, which would split In 5p."], "values": {"filled_shells": {"Y 4d": {"electrons_per_atom": 2.5, "centre_eV": -2.23, "lower_mark_eV": -5.1, "upper_mark_eV": -0.6}, "Cu 3d": {"electrons_per_atom": 9.8, "centre_eV": -2.91, "lower_mark_eV": -3.3, "upper_mark_eV": -2.4}, "In 5s": {"electrons_per_atom": 1.3, "centre_eV": -6.13, "lower_mark_eV": -7.5, "upper_mark_eV": -3.0}, "In 5p": {"electrons_per_atom": 2.9, "centre_eV": -2.38, "lower_mark_eV": -4.6, "upper_mark_eV": -0.7}}, "states_at_the_fermi_level_per_eV_per_atom": 0.32, "mean_states_per_eV_per_atom_in_ranges_from_the_fermi_level": {"−1.5 to 0 eV": 0.47, "−0.3 to 0 eV": 0.28, "0 to 0.3 eV": 0.45, "0 to 1.5 eV": 0.36}, "shares_at_the_fermi_level_percent": {"Y 4d": 44, "In 5p": 27, "Cu 3d": 5, "In 5s": 1, "the rest": 23}, "states_at_the_fermi_level_per_eV_per_atom_of_its_element": {"Y 4d": 0.57, "Cu 3d": 0.067, "In 5s": 0.011, "In 5p": 0.34}}, "structure": {"cell": {"a": 6.959}, "sites": [["Y", "4a", 0, 0, 0], ["Mg", "4b", 0.5, 0.5, 0.5], ["Cu", "4c", 0.25, 0.25, 0.25], ["In", "4d", 0.75, 0.75, 0.75]], "relaxed_in": "r²SCAN", "starting_structure": "a calculated one from the Alexandria database"}, "ground_state": {"method": "r²SCAN", "program": "our DFT code", "energy_above_hull_meV_per_atom": 113, "magnetic_order": "none"}, "notes_on_the_results": {"notes": ["Within 1.5 eV of the Fermi level the density of states, per eV and atom and averaged over about 0.1 eV, is highest (0.77) at −1.45 eV. Within 1.5 eV of the Fermi level it is lowest (0.17) at +0.60 eV."]}, "run_times": {"this_property": ["Our DFT code, r²SCAN single point with density of states (4 atoms, 9×9×9 k-mesh, 16×16×16 k-mesh for the density of states): 14 s on 4 vCPUs (AMD EPYC)."]}}